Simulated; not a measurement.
{"formula": "CaYCr2O8", "space_group": "F222", "property": "electric field gradients and quadrupole couplings", "method": {"name": "r²SCAN+U (U = 1 eV on Cr)", "program": "dft", "known_error": "In our tests on 74 crystals, none a known magnet or with a U, 83 quadrupole couplings lay typically 10% from the measured ones, but small ones can be far off, and in four salts with nearly degenerate d orbitals Fe's Mössbauer splittings were mostly 1.6 to 3 times too large."}, "notes": ["The gradients are for atoms at rest. Vzz is the tensor's principal value of largest size. A coupling is the size of eQVzz/h, for the isotope's tabulated quadrupole moment Q (Stone, IAEA, INDC(NDS)-0833, 2021). A site's number counts its element's sites in the structure's order.", "The gradients are those of the magnetic state, whose order, uneven filling of the orbitals or slight distortion can give a site a gradient or an asymmetry that the structure's symmetry forbids. Where it makes a site's atoms differ, the largest is given. An NQR line leaves out the hyperfine field of that order, which would split it.", "The remaining notes are on the crystal's structure and ground state.", "r²SCAN+U can choose the wrong magnetic order, or give one to a crystal that really has none.", "With a U, an order of the d orbitals can distort a crystal far more than it really does."], "caution": "Some of these results are doubtful; see the notes after them.", "values": {"sites": {"Ca": {"Vzz_1e21_V_per_m2": -0.27, "asymmetry": 0.36, "isotope": "43Ca", "quadrupole_coupling_size_MHz": 0.271, "highest_NQR_line_MHz": 0.057}, "Y": {"Vzz_1e21_V_per_m2": 6.8, "asymmetry": 0.08}, "Cr1": {"Vzz_1e21_V_per_m2": 9.01, "asymmetry": 0.1, "isotope": "53Cr", "quadrupole_coupling_size_MHz": 32.7, "highest_NQR_line_MHz": 16.4}, "Cr2": {"Vzz_1e21_V_per_m2": -2.09, "asymmetry": 0.47, "isotope": "53Cr", "quadrupole_coupling_size_MHz": 7.6, "highest_NQR_line_MHz": 3.93}, "O1": {"Vzz_1e21_V_per_m2": 3.45, "asymmetry": 0.35, "Vzz_axis": "towards a neighbouring Cr", "isotope": "17O", "quadrupole_coupling_size_MHz": 2.13, "highest_NQR_line_MHz": 0.625}, "O2": {"Vzz_1e21_V_per_m2": 4.41, "asymmetry": 0.94, "Vzz_axis": "towards a neighbouring Cr", "isotope": "17O", "quadrupole_coupling_size_MHz": 2.73, "highest_NQR_line_MHz": 0.729}}}, "structure": {"cell": {"a": 6.251, "b": 10.078, "c": 10.126}, "sites": [["Ca", "4a", 0, 0, 0], ["Y", "4d", 0.25, 0.25, 0.75], ["Cr", "4b", 0, 0, 0.5], ["Cr", "4c", 0.25, 0.25, 0.25], ["O", "16k", 0.0854, 0.161, 0.1602], ["O", "16k", 0.1662, 0.0911, 0.596]], "relaxed_in": "r²SCAN+U (U = 1 eV on Cr)", "starting_structure": "a calculated one from the Alexandria database"}, "ground_state": {"method": "r²SCAN+U", "program": "dft", "energy_above_hull_meV_per_atom": 21, "magnetic_order": "ferromagnetic", "kind_of_order_is_decided_in_this_method": false}, "notes_on_the_results": {"notes": ["By Löwdin's projections, O1's p orbital along the axis of Vzz holds 1.51 electrons, and the two across it 1.62 each on average; O2's p orbital along the axis of Vzz holds 1.53 electrons, and the two across it 1.67 each on average. These counts move charge from anions to cations, so they compare only between sites with like neighbours, and to about 0.03 electron. In our tests an imbalance of under 0.2 electron followed the gradient poorly.", "Where the asymmetry is near 1, Vzz's sign and axis say little.", "The remaining notes are on the crystal's structure and ground state.", "The crystal's structure is within 0.1 Å of space group I-4m2.", "The crystal's relaxation began in space group I-4m2 with 12 atoms in the primitive cell, and didn't keep that symmetry.", "The magnetic order is undecided, since the lowest states are too close to rank with confidence.", "The electrons with a U may settle in several states, and this is the lowest that a search found in this cell.", "In our tests on oxides of tetravalent or pentavalent Cr, so narrow a gap in r²SCAN with a U was typically a quarter of HSE06's. So it may be several times too narrow, though the only one that we could set against measurement was too wide."]}, "run_times": {"this_property": ["r²SCAN+U single point with electric field gradients (12 atoms, 240 k-points, spin-polarised): 48 s on 4 vCPUs (AMD EPYC).", "r²SCAN+U single point (12 atoms, 240 k-points, spin-polarised): 57 s on 4 vCPUs (AMD EPYC).", "Together these used 7.0 vCPU-minutes."]}}